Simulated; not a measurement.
{"formula": "AmS2I2", "space_group": "P-1", "property": "Bader charges", "method": {"name": "r²SCAN+rVV10, with Bader's analysis of the density", "program": "our DFT code", "known_error": "In our tests on over 100 crystals, our DFT code's and VASP's mean charges of an element differed by 0.01 e in the median, and by about 0.3 e at most, in perchlorates, where our DFT code's match a calculation with all the electrons."}, "notes": ["A Bader charge is not an oxidation state: in a salt it's usually smaller, and in an alloy it also counts how the atoms share the space.", "Our own script averages the atoms' charges, and gives any maximum of the density on a bond between two like atoms of a non-metal or metalloid to those atoms.", "The values leave out spin–orbit coupling.", "The remaining notes are on the crystal's structure and ground state.", "Nearly all the compounds of Am from which the hull is built are copies of like elements' compounds, so a missing competing phase is likelier than usual.", "A partly filled 5f shell has several states in r²SCAN, and a calculation can end in one that is up to 0.1 eV per atom above the lowest, with another gap and another ranking of the magnetic orders. In our tests against measurement, r²SCAN bound trivalent americium too weakly, by about 0.8 eV for each Am atom, and tetravalent by 0.4. So it can make americium divalent where it really isn't.", "The ground state's moments on americium are the spins alone, without the orbital moments that spin–orbit coupling brings. In trivalent americium, the usual kind, the orbital moment cancels the spin, so americium may really have no moment.", "r²SCAN puts the filled 5f levels of americium too high and the empty ones too low, so the real gap may be much wider than r²SCAN's, as it was by 1.5 to 2 eV in our tests of three dioxides.", "r²SCAN+rVV10 can choose the wrong magnetic order, or give one to a crystal that really has none."], "caution": "The crystal's structure or ground state is in some doubt; see the notes after the results.", "structure": {"cell": {"a": 7.436, "b": 7.509, "c": 8.055, "alpha": 65.72, "beta": 61.51, "gamma": 60.56}, "sites": [["Am", "2i", 0.1482, 0.146, 0.004], ["S", "2i", 0.1555, 0.043, 0.6985], ["S", "2i", 0.3001, 0.7848, 0.8727], ["I", "2i", 0.0525, 0.4265, 0.2586], ["I", "2i", 0.4059, 0.7852, 0.2707]], "relaxed_in": "r²SCAN+rVV10", "starting_structure": "a guess, made by putting other elements into another crystal's structure, with its cell estimated from like compounds, by learned potentials and a fit to DFT's volumes"}, "values": {"mean_charges_e": {"Am": 1.69, "S": -0.34, "I": -0.51}, "mean_basin_volumes_Å3": {"Am": 19.9, "S": 27.3, "I": 46.0}}, "ground_state": {"method": "r²SCAN+rVV10", "program": "our DFT code", "energy_above_hull_meV_per_atom": 56, "magnetic_order": "antiferromagnetic", "kind_of_order_is_decided_in_this_method": false}, "notes_on_the_results": {"notes": ["The remaining notes are on the crystal's structure and ground state.", "The magnetic order is undecided, since the lowest states are too close to rank with confidence."]}, "run_times": {"this_property": ["Our DFT code, r²SCAN+rVV10 single point with Bader charges (20 atoms, 147 k-points, spin-polarised): 5.2 min on 16 vCPUs (Intel Xeon)."]}}